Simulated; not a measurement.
{"formula": "RbTcHCl6", "space_group": "P1", "property": "relaxed structure and formation energy", "method": {"name": "r²SCAN+rVV10", "program": "dft"}, "notes": ["The hull is built from a list of measured and predicted phases of these elements, in the same method. Most of those were relaxed by a learned potential and then loosely by DFT, which in a few left the potential's cell as it was.", "In our tests the cohesive energies of 22 transition metals missed by 0.4 eV per atom on average, and a compound carries its elements' errors in proportion.", "The density takes Tc's mass number as 98.", "A label such as Cl1 counts that element's sites, in the structure's order.", "The formation energy is relative to bcc Rb, hcp Tc, H₂ molecules and Cl₂ molecules.", "Our list of phases has no other structure of this formula, so none was compared.", "Technetium has no stable isotope, so this crystal is radioactive.", "Its gap is called direct or indirect in the zone of the magnetic cell, which is twice as large as the crystal's primitive cell and folds its bands.", "Without a U, the gap in r²SCAN+rVV10 of a compound with moments on an open d shell can be several times too narrow.", "r²SCAN+rVV10 can choose the wrong magnetic order, or give one to a crystal that really has none."], "values": {"formation_energy_eV_per_atom": -1.265, "energy_above_hull_meV_per_atom": 40, "cohesive_energy_eV_per_atom": 3.23, "band_gap_eV": 1.74, "gap_is_direct": false, "least_direct_gap_eV": 1.77, "density_g_per_cm3": 3.08, "volume_Å3_per_atom": 23.81, "magnetic_order": "antiferromagnetic", "kind_of_order_is_decided_in_this_method": true, "net_moment_μB_per_formula_unit": 0.0, "dimensions_of_bonding": 3, "is_polar": true, "nearest_neighbours_Å": {"H–Cl": 1.43, "Tc–Cl": 2.33, "Rb–Cl": 3.41}, "neighbours": {"Rb": "12 Cl at 3.41 to 3.91 Å [RbCl₁₂ cuboctahedron]", "Tc": "6 Cl at 2.33 to 2.47 Å [TcCl₆ octahedron]", "H": "2 Cl at 1.43 and 1.73 Å (179° apart)", "Cl1": "1 H at 1.73 Å, 1 Tc at 2.36 Å and 2 Rb at 3.45 and 3.90 Å", "Cl2, Cl3, Cl4 and Cl5": "1 Tc at 2.33 to 2.34 Å and 2 Rb at 3.41 to 3.57 Å", "Cl6": "1 H at 1.43 Å, 1 Tc at 2.47 Å and 2 Rb at 3.49 and 3.91 Å"}, "lowest_mixture_of_other_formulas": [{"formula": "Rb2TcCl6", "space_group": "Fm-3m", "share_of_atoms": 0.5, "formation_energy_eV_per_atom": -1.752, "structure_is_from": "the Materials Project"}, {"formula": "TcCl4", "space_group": "Pbca", "share_of_atoms": 0.278, "formation_energy_eV_per_atom": -1.039, "structure_is_from": "the Materials Project"}, {"formula": "HCl", "space_group": "Cmc2_1", "share_of_atoms": 0.222, "formation_energy_eV_per_atom": -0.632, "structure_is_from": "the Materials Project"}], "energy_above_that_mixture_meV_per_atom": 40}, "structure": {"cell": {"a": 6.049, "b": 5.974, "c": 6.274, "alpha": 77.72, "beta": 77.02, "gamma": 93.93}, "sites": [["Rb", "1a", 0, 0, 0], ["Tc", "1a", 0.4894, 0.4922, 0.4995], ["H", "1a", 0.9818, 0.5163, 0.5091], ["Cl", "1a", 0.1544, 0.308, 0.4462], ["Cl", "1a", 0.2772, 0.5628, 0.8337], ["Cl", "1a", 0.4267, 0.8457, 0.2938], ["Cl", "1a", 0.5669, 0.146, 0.7077], ["Cl", "1a", 0.7157, 0.4301, 0.1684], ["Cl", "1a", 0.8368, 0.6878, 0.5585]], "relaxed_in": "r²SCAN+rVV10", "before_relaxation": {"source": "a calculated one from the Alexandria database", "space_group": "P1", "cell": {"a": 6.246, "b": 6.335, "c": 7.25, "alpha": 70.26, "beta": 72.26, "gamma": 86.94}, "sites": [["Rb", "1a", 0, 0, 0], ["Tc", "1a", 0.4941, 0.4954, 0.5049], ["H", "1a", 0.9849, 0.5123, 0.5101], ["Cl", "1a", 0.1847, 0.3283, 0.465], ["Cl", "1a", 0.2558, 0.5564, 0.8016], ["Cl", "1a", 0.4273, 0.852, 0.2978], ["Cl", "1a", 0.5717, 0.1439, 0.7139], ["Cl", "1a", 0.7432, 0.4401, 0.2104], ["Cl", "1a", 0.8131, 0.671, 0.5485]]}}, "notes_on_the_results": {"notes": ["DFT reaches this structure both by itself and after a learned potential has taken the relaxation's first steps. No distortion of lower symmetry was looked for, except any that an order of spins or orbitals brings, so the crystal may be unstable against one."], "on_the_method": {"known_error": "On compounds with a large volume per atom in our tests, it missed measured formation enthalpies by 0.06 eV per atom and volumes by 1.7% on average. Its competing phases and elements may have used any of our builds. Put on one zero, their energies agreed within 0.13 meV per atom in nine of ten, but about one magnetic run in fifty ended in another state."}}, "run_times": {"relaxation_and_ground_state": ["The learned potential PET-MAD, first guess at the structure, which DFT may not use (9 atoms): 10 s on 4 vCPUs (Intel Xeon).", "r²SCAN+rVV10 single point, 9 runs (9 atoms): from 10 s (48 k-points, light settings) to 36 s (48 k-points, spin-polarised) on 4 vCPUs (Intel Xeon), summing to 2.6 min.", "r²SCAN+rVV10 single point, 16 runs (spin-polarised): from 6 s (18 atoms, 24 k-points, light settings) to 34 s (18 atoms, 105 k-points) on 16 vCPUs, summing to 3.2 min.", "r²SCAN+rVV10 relaxation, 3 runs (9 atoms, spin-polarised): from 5 s (36 k-points, 2 steps) to 26 s (48 k-points, 9 steps) on 16 vCPUs (Intel Xeon), summing to 51 s.", "r²SCAN+rVV10 single point with band energies, 3 runs (18 atoms, 105 k-points, spin-polarised): from 28 s (bands at 30 k-points) to 51 s (bands at 106 k-points) on 16 vCPUs (Intel Xeon), summing to 1.9 min.", "Together these used 1.8 vCPU-hours."]}}